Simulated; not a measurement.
{"series": "Loss of an alkene from NEt2 in MH2(NEt2), in the gas", "what_changes": "the central atom, M", "about": "These values are gathered from the members' own records, and the series may have further members that aren't given here. A pair of members is compared in the methods that have both. The methods disagree on it if two put it in opposite orders, each by more than any stated margin, and it's otherwise too close to tell if one is within that margin. Signs are counted likewise. A percentage is null where the mean size is within the margin. Agreement between methods doesn't show that they're right.", "quantities": [{"quantity": "the reaction's enthalpy at 298 K, in kJ/mol", "methods_and_checks": ["Single points, in Gaussian bases, on PBE0-D3(BJ) structures, with shared vibrational and spin–orbit terms. CCSD(T) is in a triple-zeta basis, with MP2's correction to quadruple zeta. A member may never have been made. The check that follows covers only the members that are marked as within it. On 16 measured enthalpies of reductive elimination (of H2, CH4, SiH4 or a halogen, mostly from groups 13 and 14), ωB97M-V is off by a mean of 11 kJ/mol (3.7%), and passes the marks that were set beforehand."], "members": [{"member": "BH2(NEt2)", "ωB97M-V": 77.8, "PBE0-D3(BJ)": 90.2, "r²SCAN-D4": 81.5, "ωB97M(2)": 80.8, "CCSD(T)": 76.3}, {"member": "AlH2(NEt2)", "ωB97M-V": 70.6, "PBE0-D3(BJ)": 84.5, "r²SCAN-D4": 75.3, "ωB97M(2)": 73.1, "CCSD(T)": 68.1}, {"member": "GaH2(NEt2)", "ωB97M-V": 72.3, "PBE0-D3(BJ)": 86.1, "r²SCAN-D4": 77.5, "ωB97M(2)": 75.7, "CCSD(T)": 71.4}, {"member": "InH2(NEt2)", "ωB97M-V": 72.6, "PBE0-D3(BJ)": 86.3, "r²SCAN-D4": 78.4, "ωB97M(2)": 75.7, "CCSD(T)": 71.3}, {"member": "PH2(NEt2)", "ωB97M-V": 72.6, "PBE0-D3(BJ)": 85.7, "r²SCAN-D4": 76.7, "ωB97M(2)": 75.2, "CCSD(T)": 70.4}, {"member": "AsH2(NEt2)", "ωB97M-V": 72.6, "PBE0-D3(BJ)": 85.6, "r²SCAN-D4": 76.5, "ωB97M(2)": 75.3, "CCSD(T)": 70.8}, {"member": "SbH2(NEt2)", "ωB97M-V": 71.3, "PBE0-D3(BJ)": 84.7, "r²SCAN-D4": 74.8, "ωB97M(2)": 73.8, "CCSD(T)": 69.3}, {"member": "BiH2(NEt2)", "ωB97M-V": 71.9, "PBE0-D3(BJ)": 85.0, "r²SCAN-D4": 76.1, "ωB97M(2)": 75.0, "CCSD(T)": 70.5}], "agreement": {"margin": 4.0, "all methods": {"on_each_member's_sign": {"agree": 8, "disagree": 0}, "on_each_pair's_order": {"agree": 5, "disagree": 0, "too_close_to_tell": 23}}, "PBE0-D3(BJ) against ωB97M-V": {"on_each_member's_sign": {"agree": 8, "disagree": 0}, "on_each_pair's_order": {"agree": 6, "disagree": 0, "too_close_to_tell": 22}, "mean_difference": 13.3, "mean_absolute_difference_as_percent_of_the_mean_size": 18.3, "mean_absolute_difference_in_changes_between_members_as_percent_of_their_mean_size": null}, "r²SCAN-D4 against ωB97M-V": {"on_each_member's_sign": {"agree": 8, "disagree": 0}, "on_each_pair's_order": {"agree": 5, "disagree": 0, "too_close_to_tell": 23}, "mean_difference": 4.39, "mean_absolute_difference_as_percent_of_the_mean_size": 6.0, "mean_absolute_difference_in_changes_between_members_as_percent_of_their_mean_size": null}, "ωB97M(2) against ωB97M-V": {"on_each_member's_sign": {"agree": 8, "disagree": 0}, "on_each_pair's_order": {"agree": 7, "disagree": 0, "too_close_to_tell": 21}, "mean_difference": 2.86, "mean_absolute_difference_as_percent_of_the_mean_size": 3.9, "mean_absolute_difference_in_changes_between_members_as_percent_of_their_mean_size": null}, "CCSD(T) against ωB97M-V": {"on_each_member's_sign": {"agree": 8, "disagree": 0}, "on_each_pair's_order": {"agree": 7, "disagree": 0, "too_close_to_tell": 21}, "mean_difference": -1.7, "mean_absolute_difference_as_percent_of_the_mean_size": 2.3, "mean_absolute_difference_in_changes_between_members_as_percent_of_their_mean_size": null}}}, {"quantity": "the saddle point's enthalpy over the separate reactants at 298 K, in kJ/mol", "methods_and_checks": ["Single points, in Gaussian bases, on PBE0-D3(BJ) structures, with shared vibrational and spin–orbit terms. CCSD(T) is in a triple-zeta basis, with MP2's correction to quadruple zeta. A member may never have been made. The check that follows covers only the members that are marked as within it. A check on 9 measured activation energies (of β-hydride elimination from alkyls of B, Al and Ga, and of the decay of SiH4, Si2H6 and GeH4) missed its marks, as only 5 gave a saddle in PBE0. With ωB97M-V added for such saddles, 9 of the same cases give one, and ωB97M-V is off by a mean of 10 kJ/mol (6.3%), and most on Si2H6, whose saddle lies under its products. Its changes between like molecules are 83% off, and too few are clear for a verdict."], "members": [{"member": "BH2(NEt2)", "ωB97M-V": 361.6, "PBE0-D3(BJ)": 352.7, "r²SCAN-D4": 336.4, "ωB97M(2)": 366.6, "CCSD(T)": 366.6}, {"member": "AlH2(NEt2)", "ωB97M-V": 309.6, "PBE0-D3(BJ)": 299.0, "r²SCAN-D4": 294.4, "ωB97M(2)": 314.4, "CCSD(T)": 313.4}, {"member": "GaH2(NEt2)", "note": "PBE0-D3(BJ) gave no saddle here that could be followed down to both sides, so for this barrier the structures and vibrations of the saddle and the reactants are ωB97M-V's.", "ωB97M-V": 295.7, "PBE0-D3(BJ)": 290.3, "r²SCAN-D4": 287.0, "ωB97M(2)": 301.0, "CCSD(T)": 299.8}, {"member": "InH2(NEt2)", "ωB97M-V": 273.8, "PBE0-D3(BJ)": 259.6, "r²SCAN-D4": 253.0, "ωB97M(2)": 275.8, "CCSD(T)": 270.8}, {"member": "PH2(NEt2)", "ωB97M-V": 285.3, "PBE0-D3(BJ)": 277.9, "r²SCAN-D4": 268.4, "ωB97M(2)": 285.5, "CCSD(T)": 283.4}, {"member": "AsH2(NEt2)", "ωB97M-V": 270.4, "PBE0-D3(BJ)": 259.8, "r²SCAN-D4": 249.7, "ωB97M(2)": 271.1, "CCSD(T)": 267.7}, {"member": "SbH2(NEt2)", "ωB97M-V": 262.1, "PBE0-D3(BJ)": 245.0, "r²SCAN-D4": 232.6, "ωB97M(2)": 260.0, "CCSD(T)": 253.9}, {"member": "BiH2(NEt2)", "ωB97M-V": 249.1, "PBE0-D3(BJ)": 229.0, "r²SCAN-D4": 217.4, "ωB97M(2)": 246.5, "CCSD(T)": 239.6}], "agreement": {"margin": 4.0, "all methods": {"on_each_member's_sign": {"agree": 8, "disagree": 0}, "on_each_pair's_order": {"agree": 27, "disagree": 0, "too_close_to_tell": 1}}, "PBE0-D3(BJ) against ωB97M-V": {"on_each_member's_sign": {"agree": 8, "disagree": 0}, "on_each_pair's_order": {"agree": 27, "disagree": 0, "too_close_to_tell": 1}, "mean_difference": -11.8, "mean_absolute_difference_as_percent_of_the_mean_size": 4.1, "mean_absolute_difference_in_changes_between_members_as_percent_of_their_mean_size": 15.0}, "r²SCAN-D4 against ωB97M-V": {"on_each_member's_sign": {"agree": 8, "disagree": 0}, "on_each_pair's_order": {"agree": 27, "disagree": 0, "too_close_to_tell": 1}, "mean_difference": -21.1, "mean_absolute_difference_as_percent_of_the_mean_size": 7.3, "mean_absolute_difference_in_changes_between_members_as_percent_of_their_mean_size": 23.1}, "ωB97M(2) against ωB97M-V": {"on_each_member's_sign": {"agree": 8, "disagree": 0}, "on_each_pair's_order": {"agree": 27, "disagree": 0, "too_close_to_tell": 1}, "mean_difference": 1.66, "mean_absolute_difference_as_percent_of_the_mean_size": 1.0, "mean_absolute_difference_in_changes_between_members_as_percent_of_their_mean_size": 9.5}, "CCSD(T) against ωB97M-V": {"on_each_member's_sign": {"agree": 8, "disagree": 0}, "on_each_pair's_order": {"agree": 27, "disagree": 0, "too_close_to_tell": 1}, "mean_difference": -1.55, "mean_absolute_difference_as_percent_of_the_mean_size": 1.7, "mean_absolute_difference_in_changes_between_members_as_percent_of_their_mean_size": 16.6}}}]}